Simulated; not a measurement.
{"formula": "AlF3", "space_group": "R-3c", "property": "a dopant's or impurity's charge states, levels and formation energy", "of": {"defect": "Ga on Al's site"}, "series": ["Guests on Al's site in AlF3 (R-3c)", "Ga on Al's site in different crystals"], "results": {"r²SCAN": {"method": {"name": "r²SCAN supercell at one k-point, searched from several starting structures in PBEsol, corrected for its size, and set against HSE06's band edges, with the energies of the states that are stable or nearly so from a larger supercell of 152 atoms", "program": "VASP 6.6.1 for the supercells and the alignment of the band edges, and our DFT code for the host's permittivities, gap in HSE06 and competing phases, with our own scripts for the search, the relaxations and the size correction", "known_error": "As it's run here, against 16 measured levels of s and p elements on a site (12 in Si or Ge), this method was 0.09 eV off on average, or 7% of the gap (34% at worst), where guessing mid-gap is 31% off. That passed our mark. It gave no value for 2 more. The tests of the method as it's run here weren't blind: the calculation, and our rules for which values count, were refined after results on those cases had been seen, though nothing was fitted to them. Formation energies were checked only for 8 interstitial 3d metals in Si, and were 0.43 eV (16%) from measured ones on average, and mostly too low.", "formation_energies": "They are VASP's, all lowered by 0.17 eV, which is our DFT code's difference from it on single points at a charge of 0, each with its own elements. That is because VASP's PAW files here are lighter."}, "values": {"host_band_gap_in_HSE06_eV": 10.52, "stable_charges": [0, -2], "further_charges_may_be_stable": true, "transition_levels": [{"charges": "0/-2", "above_valence_band_eV": 9.59, "below_conduction_band_eV": 0.93}], "formation_energy_with_fermi_level_at_valence_band_top_eV": {"0": 0.09, "-1": 9.74, "-2": 19.27}, "formation_energy_with_fermi_level_in_mid_gap_eV": null, "growth_for_these_energies": {"favours_the_defect": "most", "chemical_potentials_from_elements_at_0_K_eV": {"Ga": 0.0, "Al": -3.87}, "in_equilibrium_with": ["solid GaF₃ from the Materials Project"]}}, "bader_charges": {"method": "Bader's partition of r²SCAN's density in our DFT code, on VASP's structures and spins, in units of e. They are usually much smaller than formal charges.", "by_the_cell's_charge": {"0": {"guest": 2.27, "atom_that_it_replaces": 2.66, "nearest_neighbours": [{"element": "F", "count": 6, "mean_charge": -0.82, "in_the_perfect_crystal": -0.89}]}, "−2": {"guest": 0.95, "atom_that_it_replaces": 2.66, "nearest_neighbours": [{"element": "F", "count": 5, "mean_charge": -0.87, "in_the_perfect_crystal": -0.89}]}}}, "second_code": {"method": "Our DFT code repeated the stable states in r²SCAN as single points on VASP's structures and spins, with its own PAW files and its own energies of the elements. It then searched each for a lower electronic state, with the spin free and the atoms held. The structures, the band edges, any change in a larger supercell and any hydrogen-like estimate are taken from the first calculation, so those aren't checked. For a localised carrier only the closed shell at its structure was repeated, since its energy is taken from that.", "levels_above_valence_band": {"(0/−2)": {"VASP_eV": 9.59, "dft_eV": 9.59, "difference_as_percent_of_the_gap": 0.0}}, "search_by_charge": {"0": "It found no state more than 0.05 eV lower.", "−2": "It found no state more than 0.05 eV lower."}}, "g0w0": {"method": "Our DFT code ran G₀W₀ from r²SCAN, without spin–orbit coupling, on the host's own cell, with a k-mesh of 3×3×3, and on the defect's closed shells, with the supercell's 64 sites and one k-point. A closed shell's quasiparticle gives the level with the atoms held, and our own code corrects that for the cell's size, taking its charge as a point. VASP's energy of the relaxation that follows is added where an electron leaves, and subtracted where one arrives. A level that takes several electrons at once is the mean of its steps. These levels weren't converged in the cell's size or checked against measurements, and a d or f level can depend strongly on the functional from which G₀W₀ starts.", "host's_gap_eV": 13.68, "levels": {"(0/−2)": {"r²SCAN's_level_as_percent_of_HSE06's_gap": 91, "G₀W₀'s_level_above_its_valence_band_eV": 11.79, "as_percent_of_its_gap": 86, "steps": [{"from_charge": 0, "to_charge": -1, "G₀W₀'s_level_with_the_atoms_held_eV": 13.73, "r²SCAN's_relaxation_energy_eV": 1.41, "change_in_a_larger_supercell_eV": -0.16}, {"from_charge": -2, "to_charge": -1, "G₀W₀'s_level_with_the_atoms_held_eV": 8.18, "r²SCAN's_relaxation_energy_eV": 3.2, "change_in_a_larger_supercell_eV": 0.04}]}}}}, "HSE06": {"method": {"name": "HSE06 supercell at one k-point, with the atoms relaxed from where r²SCAN left them after a search in PBEsol, and also from where the other hybrid did, and corrected for its size, with r²SCAN's changes of energy in a larger supercell of 152 atoms", "program": "Our DFT code, after the semilocal runs in VASP 6.6.1, with our own scripts for the search, the relaxations and the size correction", "known_error": "As it's run here, against 18 measured levels of s and p elements on a site (13 in Si or Ge), this method was 0.08 eV off on average, or 9% of the gap (36% at worst), and mostly too high, where guessing mid-gap is 32% off. That passed our mark. The tests of the method as it's run here weren't blind: the calculation, and our rules for which values count, were refined after results on those cases had been seen, though nothing was fitted to them."}, "values": {"stable_charges": null, "transition_levels": null}}, "DD-RSH-CAM": {"method": {"name": "DD-RSH-CAM supercell at one k-point, with the atoms relaxed from where r²SCAN left them after a search in PBEsol, and also from where the other hybrid did, and corrected for its size, with r²SCAN's changes of energy in a larger supercell of 152 atoms", "program": "Our DFT code, after the semilocal runs in VASP 6.6.1, with our own scripts for the search, the relaxations and the size correction", "known_error": "As it's run here, against 16 measured levels of s and p elements on a site (13 in Si or Ge), this method was 0.10 eV off on average, or 10% of the gap (42% at worst), and mostly too high, where guessing mid-gap is 31% off. That passed our mark. It gave no value for 2 more. The tests of the method as it's run here weren't blind: the calculation, and our rules for which values count, were refined after results on those cases had been seen, though nothing was fitted to them."}, "values": {"host_band_gap_eV": 15.53, "stable_charges": null, "transition_levels": [{"charges": "+1/0", "above_valence_band_eV": null, "below_conduction_band_eV": null}, {"charges": "0/-2", "above_valence_band_eV": 13.33, "below_conduction_band_eV": 2.19}]}}}, "agreement": "This defect has no settled list of stable charges in HSE06 or DD-RSH-CAM, so the functionals aren't compared on those, or on whether it has donor or acceptor levels. The one level that can be compared is (0/−2): r²SCAN and DD-RSH-CAM put it 91% and 86% of the way up their gaps, and differ by 5% of the gap. Levels that aren't settled in HSE06 and DD-RSH-CAM are left out of this comparison, and may differ more. These results aren't independent: the hybrids start from r²SCAN's structures and spins, or from each other's, and try no other charge, and r²SCAN takes HSE06's band edges.", "explaining_quantities": {"about": "These are for the first supercell, and the charges that came out stable, except those whose energy is only an estimate. Each functional relaxes from the last one's structure, and stops once it's predicted to gain under 8 meV more (16 in r²SCAN, after its first step), so distances may be a few hundredths of an Å off its own minimum, or still the last one's. One k-point can split bonds that should be equal, by as much as 6% for a soft centre in a narrow gap, and so a splitting of that size doesn't show a real distortion. A guest's move off its site may be false too. Orbitals are Kohn–Sham ones at the supercell's one k-point, which misses the band edges, and count from that functional's own valence-band top with no correction for the cell's charge, so they aren't transition levels. The nearest atoms needn't all be bonded.", "host_band_edges_on_r²SCAN's_structure_with_the_mean_potentials_aligned": {"r²SCAN": {"valence_band_top_eV": 0.0, "conduction_band_bottom_eV": 9.08}, "HSE06": {"valence_band_top_eV": -1.18, "conduction_band_bottom_eV": 9.34}}, "host_static_permittivity_in_r²SCAN_principal_values": [4.7, 4.7, 5.0], "r²SCAN": {"moments_and_shares": "within VASP's atomic spheres", "nearest_atoms_of_the_replaced_atom_Å": {"F": [1.8, 1.8, 1.8, 1.8, 1.8, 1.8]}, "by_charge": {"+1": {"is_settled": false, "nearest_atoms_Å": {"F": [1.8, 1.85, 1.85, 1.85, 1.86, 2.25]}, "guest_off_its_site_Å": 0.28, "largest_move_of_a_host_atom_Å": 0.34, "percent_of_the_trapped_carrier_on_the_guest": 0}, "0": {"no_atom_moved_in_this_functional": true, "nearest_atoms_Å": {"F": [1.88, 1.88, 1.88, 1.88, 1.89, 1.89]}, "guest_off_its_site_Å": 0.0, "largest_move_of_a_host_atom_Å": 0.12, "the_cell's_moment_μB": 0, "highest_filled_orbital": {"eV": -0.04, "percent_on_the_guest": 0}, "lowest_empty_orbital": {"eV": 8.84, "percent_on_the_guest": 48}}, "-2": {"nearest_atoms_Å": {"F": [2.05, 2.07, 2.1, 2.13, 2.37], "Al": [2.55]}, "guest_off_its_site_Å": 0.72, "largest_move_of_a_host_atom_Å": 1.48, "the_cell's_moment_μB": 0, "highest_filled_orbital": {"eV": 5.32, "percent_on_the_guest": 50}, "lowest_empty_orbital": {"eV": 9.83, "percent_on_the_guest": 23}}}}, "HSE06": {"moments_and_shares": "Hirshfeld's and Voronoi's, in our DFT code", "nearest_atoms_of_the_replaced_atom_Å": {"F": [1.8, 1.8, 1.8, 1.8, 1.8, 1.8]}, "by_charge": {"0": {"is_settled": false, "nearest_atoms_Å": {"F": [1.87, 1.87, 1.87, 1.87, 1.87, 1.87]}, "guest_off_its_site_Å": 0.0, "largest_move_of_a_host_atom_Å": 0.1, "the_cell's_moment_μB": 0, "highest_filled_orbital": {"eV": -0.05, "percent_on_the_guest": 0}, "lowest_empty_orbital": {"eV": 10.63, "percent_on_the_guest": 21}}, "-2": {"is_settled": false, "nearest_atoms_Å": {"F": [2.04, 2.04, 2.08, 2.1, 2.4, 2.53], "Al": [2.54]}, "guest_off_its_site_Å": 0.68, "largest_move_of_a_host_atom_Å": 1.5, "the_cell's_moment_μB": 0, "highest_filled_orbital": {"eV": 5.95, "percent_on_the_guest": 43}, "lowest_empty_orbital": {"eV": 11.27, "percent_on_the_guest": 10}}}}, "DD-RSH-CAM": {"moments_and_shares": "Hirshfeld's and Voronoi's, in our DFT code", "nearest_atoms_of_the_replaced_atom_Å": {"F": [1.77, 1.77, 1.77, 1.77, 1.77, 1.77]}, "by_charge": {"+1": {"is_settled": false, "nearest_atoms_Å": {"F": [1.76, 1.82, 1.82, 1.82, 1.83, 2.23]}, "guest_off_its_site_Å": 0.29, "largest_move_of_a_host_atom_Å": 0.49, "the_cell's_moment_μB": 1, "moment_on_the_guest_μB": 0.0, "highest_filled_orbital": {"eV": 0.02, "percent_on_the_guest": 0}, "lowest_empty_orbital": {"eV": 8.05, "percent_on_the_guest": 0}}, "0": {"is_settled": false, "nearest_atoms_Å": {"F": [1.84, 1.84, 1.84, 1.84, 1.84, 1.84]}, "guest_off_its_site_Å": 0.0, "largest_move_of_a_host_atom_Å": 0.1, "the_cell's_moment_μB": 0, "highest_filled_orbital": {"eV": -0.06, "percent_on_the_guest": 0}, "lowest_empty_orbital": {"eV": 15.93, "percent_on_the_guest": 8}}, "-2": {"is_settled": false, "nearest_atoms_Å": {"F": [1.99, 1.99, 2.02, 2.03, 2.42], "Al": [2.48]}, "guest_off_its_site_Å": 0.72, "largest_move_of_a_host_atom_Å": 1.67, "the_cell's_moment_μB": 0, "highest_filled_orbital": {"eV": 7.53, "percent_on_the_guest": 45}, "lowest_empty_orbital": {"eV": 16.3, "percent_on_the_guest": 5}}}}}, "structure": {"host": {"relaxed_in": "r²SCAN", "relaxed_by": "our DFT code", "cell": {"a": 4.884, "c": 12.484}, "sites": [["Al", "6b", 0, 0, 0], ["F", "18e", 0.4135, 0, 0.25]], "starting_structure": "a measured one from the Crystallography Open Database"}, "defect_in_r²SCAN": {"supercell_vectors_Å": [[-4.884, -8.459, 0.0], [-9.768, 0.0, 0.0], [-4.884, -2.82, -8.323]], "the_16_nearest_atoms_from_the_guest_by_charge_Å": {"+1, not settled": [["F", 1.49, 0.16, -0.99], ["F", -0.73, -1.46, -0.86], ["F", 0.23, 1.37, 1.22], ["F", -1.17, 1.1, -0.92], ["F", 0.74, -1.14, 1.26], ["F", -1.85, -0.15, 1.27], ["Al", 2.31, 1.41, -1.97], ["F", 1.81, 2.72, -0.83], ["F", 3.23, -0.37, 1.19], ["Al", -0.22, -2.88, -1.93], ["F", 0.8, 1.71, -2.92], ["F", 1.19, -3.17, -0.85], ["F", 0.8, -1.76, -2.92], ["Al", 2.25, -1.45, 2.27], ["Al", -2.67, 1.39, -1.93], ["Al", -0.23, 2.81, 2.27]], "0": [["F", 0.52, 1.45, 1.08], ["F", -1.52, -0.27, 1.08], ["F", -0.99, 1.18, -1.09], ["F", 0.99, -1.18, 1.08], ["F", -0.52, -1.45, -1.08], ["F", 1.52, 0.27, -1.08], ["Al", -2.46, -1.42, 2.09], ["Al", 0.0, 2.84, 2.09], ["Al", 2.46, 1.42, -2.1], ["Al", -2.46, 1.42, -2.1], ["Al", 2.46, -1.42, 2.09], ["Al", 0.0, -2.84, -2.1], ["F", -2.01, -2.8, 1.02], ["F", 2.01, 2.8, -1.03], ["F", -3.43, 0.34, -1.03], ["F", 3.43, -0.34, 1.02]], "-2": [["F", 1.73, -0.99, 0.48], ["F", -0.08, -1.2, -1.68], ["F", 1.0, 1.71, 0.7], ["F", -0.54, 1.41, -1.49], ["F", -1.95, 0.94, 0.96], ["Al", -1.88, -0.83, 1.51], ["F", 1.98, 0.61, -1.54], ["F", -1.59, -2.52, 0.6], ["F", -0.52, -1.44, 2.7], ["F", -2.98, 0.6, -1.52], ["F", -0.49, 2.03, 2.76], ["Al", 0.5, 3.07, 1.64], ["Al", -1.91, 1.67, -2.5], ["Al", 2.99, -1.16, 1.63], ["F", -3.46, -0.85, 0.58], ["F", -0.93, 3.43, 0.61]]}}}, "notes": {"on all the methods": ["Charges from +1 to −2 were calculated, in a supercell of 64 atoms whose images lie 9.8 Å apart. There, at one mean-value k-point, away from Γ, VASP relaxed 42 defect structures with PBEsol, and then, with r²SCAN, the best at each charge that the defect held. A relaxation stops, often at its first step in the second functional, once it is predicted to gain under 4 meV more in the first or 8 meV in the second (16 after its first step), and that gain is counted. One that runs out of steps may have up to 50 meV left. The size correction (after Kumagai and Oba) uses a static permittivity of 4.7 to 5.0 by axis. Of the structures in PBEsol, 20 began from random distortions, at charges of 0, −1 and −2. Where PBEsol left other forms near the best there, the lowest few were relaxed in r²SCAN too. Last, two in PBEsol began from the best structure of a nearby charge. That stage, with its finds carried to nearby charges, lowered the first supercell's own state by 0.32 eV at −2. Since the first supercell's size can decide between close structures, one more of them, at a charge of −2, was relaxed in r²SCAN in a larger one too. No clearly lower state came of that.", "An electron that might trap itself beside it wasn't sought.", "Every value leaves out spin–orbit coupling, which in r²SCAN hardly changes the host's gap.", "The host was relaxed with its symmetry kept. On a coarser k-mesh that both codes took, VASP's gap with the supercell's PAW files differs from our DFT code's in HSE06 by −0.041 eV (−0.4%), and in DD-RSH-CAM by −0.172 eV (−1.1%). The conduction-band bottom is set by our DFT code's gap, so depths below it from VASP's cells would change by as much against VASP's own.", "DD-RSH-CAM's share of exact exchange comes from the electronic permittivity in r²SCAN, and wasn't made self-consistent. Fitted to the screening in the random-phase approximation on r²SCAN's bands, its inverse range is 1.55 Å⁻¹.", "The search can still miss a lower structure. In 91 settled defects of a random sample, twelve further random starting structures at each charge that they held lowered the least energy at some Fermi level by over 0.1 eV in 11, in r²SCAN's first supercell. The median of those falls was 0.4 eV (17% of the gap), and the largest 1.9 eV. Counting unstable charges too, 27 of 424 states fell by over 0.1 eV. This record's values include no such further random structures.", "At a charge of −2, the stage with random starts replaced the search's earlier state, for a gain of under 0.5 eV. That earlier state may not have gone on to any larger supercell or hybrid, where it could be the lower. ", "To scale any error here, 0.1 eV is 0.95% of this crystal's gap in HSE06. The tests and other runs of ours that the methods' notes cite mostly used earlier builds of the programs."], "on r²SCAN": ["Aligned by the mean electrostatic potential, HSE06's valence-band top lies 1.18 eV below r²SCAN's, and its conduction-band bottom 0.26 eV above r²SCAN's, whose gap is 9.08 eV with the supercell's settings. Unless it is said below, a deep level stays put while those edges move, so its depth changes by that edge's shift.", "With r²SCAN, VASP also relaxed the states that are stable or nearly so in a larger supercell, of 152 atoms whose images lie 12.5 Å apart, and corrected them likewise. That changed their energies by +0.05 eV at +1 with the hole trapped, −0.01 eV at 0, −0.17 eV at −1 and −0.13 eV at −2. The results include those changes, while the structures and the relaxation that follows a capture are the first cell's. Any other charge takes the change of the nearest one that was repeated without a trapped carrier. Counting from the valence-band top, the first cell alone gave (+1/0) at 1.65 eV; (0/−2) at 9.65 eV. Not all of that is settled.", "The level (0/−2) takes more than one electron at once, but there the charge −1 lies 0.06 eV higher, so near that a negative U isn't shown.", "At a charge of 0, it has 6 F at 1.88 Å, where Al had 6 F at 1.80 Å. At a charge of −2, it has 5 F at 2.05 to 2.37 Å, where Al had 6 F at 1.80 Å (of which 1 F is now 2.58 Å away), and lies 0.7 Å off the site, and one F atom has moved 1.5 Å away from the defect's site. At a charge of +1 the defect has the localised hole. 90% of its orbital is on one F. The F's bond to Al, of 1.80 Å, lengthens by 0.26 Å, and its bond to Ga, of 1.88 Å, lengthens by 0.36 Å. The angle between those two bonds closes from 147° to 137°.", "The following capture's numbers are only for information, and aren't settled, since the energy of one of its two charges isn't. At a charge of +1 the defect can capture an electron from the conduction-band bottom, which frees 8.93 eV. The atoms then move, by 3.3 amu^½ Å in mass-weighted distance, and give 2.38 eV to phonons, so the emission peaks at 6.54 eV. Of that relaxation, 0.66 eV is the correction for the cell's size, mostly for the ions' polarisation beyond it. The motion and its forces are only those within the cell. By the forces that set off that motion, the phonons' mean energy is 51 meV, and so the Huang–Rhys factor is 47. That makes the band 0.82 eV wide at half its height in the cold, and 0.94 eV at 300 K. The two states' parabolas cross 4.5 eV up, which is the classical barrier to capture without light. Any error in HSE06's gap passes into these energies.", "The search stops at a charge of +1, though the defect may have more electrons to lose. So a level may be missing, and the formation energy too high where the Fermi level is low. Runs beyond it were made, but some didn't settle or moved atoms too far out for this cell.", "A hole traps itself beside it by 1.59 eV, and in the perfect crystal by 1.62 eV, so the defect hardly binds it, and the energy and levels at a charge of +1 aren't counted.", "These numbers aren't settled, and are only for information. With the Fermi level at the valence-band top, the formation energy came out at −1.50 eV at a charge of +1. A localised carrier's energy is from an orbital of the distorted cell without it, and moves with its band edge from r²SCAN to HSE06. Counted from the valence-band top, the runs put the level (+1/0) at 1.59 eV. In mid-gap the formation energy came out at 0.09 eV.", "F₂ is taken as no richer than at 1000 K and 1 bar, and all else is at 0 K. With the Fermi level less than 0.88 eV below the conduction-band bottom its energy is below zero, so it would form until it had pushed the Fermi level back.", "The size correction reaches 1.7 eV in the first supercell, so the energy at a charge of −2 is less sure. HSE06 often makes so wide a gap too narrow, by a few tenths of an eV or, in the widest, by over 2 eV, so levels may lie further from one edge or both than is given, and one just inside the true gap may be missed. The edges' error also passes into the formation energies of charged states, and of those with a shallow or localised carrier.", "The chemical potentials rest on energies at 0 K in r²SCAN, by our DFT code, of the elements, the host and any competing phases, each relaxed within its symmetry and searched for lower magnetic states in small cells. Those phases were picked from lists of known and predicted crystals by earlier calculations and learned potentials' estimates, so one may have been missed. Unmeasured cells that seem to be only the host with a little of the guest weren't counted.", "The formation energy depends only on the difference between the two chemical potentials, and other pairs may give the same.", "Only the nearest neighbours are listed, so longer bonds may be left out."], "on HSE06": ["Our DFT code then relaxed the perfect cell and six of the defect's structures in HSE06, on the same lattice. The perfect cell's atoms moved by up to 0.01 Å, which gained 0.02 eV, and the defect's structures were given the same moves beforehand. The valence-band top and the gap of 10.54 eV are HSE06's by our DFT code for the crystal's own cell, whose atoms were relaxed likewise, but on a k-mesh and with its symmetry kept. That widened the gap by 0.03 eV.", "At each structure's end our DFT code searched for a lower electronic state, with the net spin free. The atoms were held in that search, so it can miss a state that is lower only once they have moved. For the states that count it found none more than 0.03 eV lower.", "At a charge of +1 the defect was also relaxed from the structure and spin that it has in DD-RSH-CAM, which gave no clearly lower state that it holds tightly. At a charge of −2 the defect was also relaxed from the structure and spin that it has in DD-RSH-CAM, which gave the state that counts, whose gain on relaxing is from there.", "With r²SCAN, VASP also relaxed the states that are stable or nearly so in a larger supercell, of 152 atoms whose images lie 12.5 Å apart, and corrected them likewise. That changed their energies by +0.05 eV at +1, −0.01 eV at 0, −0.17 eV at −1 and −0.13 eV at −2. HSE06 wasn't run in that cell, and its energies at those charges are given the same changes. Any other charge takes the change of the nearest one that was repeated without a trapped carrier. Where its own hole is spread and not trapped, that state takes the change of the one without it.", "Its levels in HSE06 aren't settled, since the study in r²SCAN, with self-interaction taken out, traps a hole on it, and the hybrid binds it less than that study does, and by under 0.6 eV if at all, starting from a structure from that study.", "Counting from the valence-band top, the study from r²SCAN's energies, in HSE06's gap of 10.52 eV on r²SCAN's structure, has (+1/0) at 1.59 eV; (0/−2) at 9.59 eV. That study's energy at a charge of +1 isn't plain r²SCAN's, whose self-interaction tends to spread a carrier. The trapped hole's energy is taken from its orbital, as calculated in the same structure without that carrier. Not all of that study's levels are settled.", "These further numbers aren't settled. By HSE06's own states, at +1, 0, −1 and −2, (+1/0) lies 0.14 eV inside the valence band, and (0/−2) lies 0.99 eV below the conduction-band bottom."], "on DD-RSH-CAM": ["Our DFT code then relaxed the perfect cell and five of the defect's structures in DD-RSH-CAM, on the same lattice. The perfect cell's atoms moved by up to 0.14 Å, which gained 0.98 eV, and the defect's structures were given the same moves beforehand. The valence-band top and the gap of 15.53 eV are DD-RSH-CAM's by our DFT code for the crystal's own cell, whose atoms were relaxed likewise, but on a k-mesh and with its symmetry kept. That widened the gap by 0.12 eV. DD-RSH-CAM's share of exact exchange falls from 100% at short range to 51% at long range, which is the inverse of the crystal's electronic permittivity, and is half way between at 0.3 Å.", "The study in r²SCAN has these doubts. A hole traps itself beside it by 1.59 eV, and in the perfect crystal by 1.62 eV, so the defect hardly binds it, and the energy and levels at a charge of +1 aren't counted. The hybrid started only from its structures and what those became in the other hybrid, so a level beside a charge of +1 isn't settled here either.", "At each structure's end our DFT code searched for a lower electronic state, with the net spin free. The atoms were held in that search, so it can miss a state that is lower only once they have moved. For the states that count it found none more than 0.03 eV lower.", "At a charge of −2 the defect was also relaxed from the structure and spin that it has in HSE06, which gave no clearly lower state that it holds tightly.", "With r²SCAN, VASP also relaxed the states that are stable or nearly so in a larger supercell, of 152 atoms whose images lie 12.5 Å apart, and corrected them likewise. That changed their energies by +0.05 eV at +1, −0.01 eV at 0, −0.17 eV at −1 and −0.13 eV at −2. DD-RSH-CAM wasn't run in that cell, and its energies at those charges are given the same changes. Any other charge takes the change of the nearest one that was repeated without a trapped carrier. Where its own hole is spread and not trapped, that state takes the change of the one without it.", "As the Fermi level rises through the gap, the defect's charge seems to go from +1 to 0, then −2. (+1/0) isn't settled, and came out 3.01 eV above the valence-band top and 12.52 eV below the conduction-band bottom. (0/−2) lies 13.33 eV above the valence-band top and 2.19 eV below the conduction-band bottom. It takes more than one electron at once (negative U), and there the charge −1 lies 0.47 eV higher.", "Counting from the valence-band top, the study from r²SCAN's energies, in HSE06's gap of 10.5 eV, has (+1/0) at 1.59 eV; (0/−2) at 9.59 eV. That puts (+1/0) 8.93 eV and (0/−2) 0.92 eV below HSE06's conduction-band bottom. That study's energy at a charge of +1 isn't plain r²SCAN's, whose self-interaction tends to spread a carrier. The trapped hole's energy is taken from its orbital, as calculated in the same structure without that carrier. Not all of that study's levels are settled.", "At a charge of 0, it has 6 F at 1.84 Å, where Al had 6 F at 1.77 Å. At a charge of +1, with one unpaired electron and 95% of the atoms' spin on one F, it has 5 F at 1.76 to 1.83 Å, where Al had 6 F at 1.77 Å (of which 1 F is now 2.23 Å away), and lies 0.3 Å off the site. At a charge of −2, it has 5 F at 1.99 to 2.42 Å, where Al had 6 F at 1.77 Å (of which 1 F is now 2.57 Å away), and lies 0.7 Å off the site, and one F atom has moved 1.7 Å away from the defect's site.", "The defect's own relaxation in DD-RSH-CAM gained 0.10 eV at +1, 0.01 eV at 0, 0.09 eV at −1 and 0.26 eV at −2. With self-interaction taken out, the study in r²SCAN traps a hole 1.59 eV from the valence-band top, at a charge of +1. Methods can differ by half an eV or more on such a carrier, even on one structure.", "The following capture's numbers are only for information, and aren't settled, since its level isn't. At a charge of +1 the defect can capture an electron from the conduction-band bottom, which frees 12.52 eV. The atoms then move, by 4.2 amu^½ Å in mass-weighted distance, and give 2.98 eV to phonons, so the emission peaks at 9.54 eV. Of that relaxation, 0.68 eV is the correction for the cell's size, mostly for the ions' polarisation beyond it. The motion and its forces are only those within the cell. By the forces that set off that motion, the phonons' mean energy is 49 meV, and so the Huang–Rhys factor is 61. That makes the band 0.90 eV wide at half its height in the cold, and 1.05 eV at 300 K. The two states' parabolas cross 7.6 eV up, which is the classical barrier to capture without light. Any error in DD-RSH-CAM's gap passes into these energies.", "The search stops at a charge of +1, though the defect may have more electrons to lose. So a level may be missing where the Fermi level is low. Runs beyond it were made, but some didn't settle or moved atoms too far out for this cell.", "In our tests on seven alkali halides, DD-RSH-CAM's gap was within 0.45 eV of the measured one in five, and 0.8 and 1.3 eV too wide in the two fluorides. So this gap may be too wide, and levels may lie nearer one edge or both than is given.", "The search can miss holes that are trapped on separate anions, and the hybrid was given a further start for them only where its notes say so, on one choice of atoms. So a state with several holes may lie lower than any here, by some tenths of an eV or more, which would move or add levels on the valence band's side.", "Only the nearest neighbours are listed, so longer bonds may be left out."]}, "run_times": ["HSE06 single point, with a search for lower states, in our DFT code (64 atoms): 109 s on 8 vCPUs (AMD EPYC).", "HSE06 relaxation, with a search for lower states, in our DFT code, 7 runs (64 atoms): 71 to 836 s each on 8 vCPUs (AMD EPYC, Intel Xeon).", "HSE06 band edges of the host in our DFT code (8 atoms): 6 s on 16 vCPUs (AMD EPYC).", "HSE06 relaxation of the host's own cell in our DFT code (8 atoms): 19 s on 8 vCPUs (AMD EPYC).", "HSE06 band edges of the host in our DFT code (8 atoms): 10 s on 8 vCPUs (AMD EPYC).", "DD-RSH-CAM single point, with a search for lower states, in our DFT code, 2 runs (64 atoms): 102 to 190 s each on 8 vCPUs (AMD EPYC).", "DD-RSH-CAM relaxation, with a search for lower states, in our DFT code, 6 runs (64 atoms): 182 to 798 s each on 8 vCPUs (AMD EPYC, Intel Xeon).", "DD-RSH-CAM band edges of the host in our DFT code (8 atoms): 11 s on 16 vCPUs (AMD EPYC).", "DD-RSH-CAM relaxation of the host's own cell in our DFT code (8 atoms): 32 s on 8 vCPUs (AMD EPYC).", "DD-RSH-CAM band edges of the host in our DFT code (8 atoms): 18 s on 8 vCPUs (AMD EPYC).", "r²SCAN single point, with a search for lower states, in our DFT code, 4 runs (64 atoms): 21 to 47 s each on 8 vCPUs (AMD EPYC, Intel Xeon).", "r²SCAN single point of a reference in our DFT code, 2 runs (1 to 4 atoms): 3 to 5 s each on 8 vCPUs (AMD EPYC).", "G₀W₀ of the host in our DFT code (8 atoms): 5 s on 16 vCPUs (AMD EPYC).", "G₀W₀ of a doped supercell in our DFT code, 2 runs (64 atoms): 25 to 54 s each on 16 vCPUs (AMD EPYC)."]}